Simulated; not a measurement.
{"formula": "NaH3Se2O6", "space_group": "P2_1/c", "property": "quasiparticle band gap", "method": {"name": "G₀W₀ from r²SCAN, without phonons or spin–orbit coupling, but for the values that name the coupling", "program": "dft", "known_error": "In our tests on 11 crystals to which it gave over 7 eV, G₀W₀ from r²SCAN missed the measured band gap by 0.45 eV on average and by up to 0.9, and was too wide in all five oxides and too narrow in three of four fluorides."}, "notes": ["For the gap with spin–orbit coupling, each band edge is moved as the coupling moves it in r²SCAN.", "Excitons absorb light below this gap: by some tens of meV in a covalent semiconductor, by up to several tenths of an eV in an oxide, and by 1 to 4 eV where molecular ions or separate groups, such as NO₂⁻ or VO₄³⁻, hold them.", "The DFT code gives the quasiparticle levels, and our own scripts extrapolate them in plane waves and k-points and interpolate them onto a denser mesh of k-points.", "Coordinates of k are in the reciprocal axes of the conventional cell."], "values": {"band_gap_eV": 7.34, "gap_type": "indirect", "valence_top_at": "zone-boundary point k = (0, 0.5, 0.5)", "conduction_bottom_at": "near k = (0.5, 0.2, 0)", "least_direct_gap_eV": 7.49, "least_direct_gap_at": "near k = (0.5, 0.24, 0)", "numerical_error_eV": 0.08, "quasiparticle_weight_at_valence_top": 0.79, "quasiparticle_weight_at_conduction_bottom": 0.83, "gap_between_the_same_states_in_r²SCAN_eV": 4.75, "gap_between_the_same_states_with_bare_exchange_eV": 13.5, "band_gap_with_spin_orbit_eV": 7.34, "least_direct_gap_with_spin_orbit_eV": 7.49}, "measured": ["Measured: optical gap 4.9 eV (single crystal, 298 K, approximate value, optical absorption edge).", "Measured: optical gap 4.95 eV (α, single crystal, 293 K, optical absorption edge)."], "structure": {"cell": {"a": 5.804, "b": 4.853, "c": 11.564, "beta": 118.19}, "sites": [["Na", "2a", 0, 0, 0], ["H", "2b", 0.5, 0, 0], ["H", "4e", 0.2774, 0.0424, 0.6653], ["Se", "4e", 0.3274, 0.6195, 0.832], ["O", "4e", 0.1463, 0.7089, 0.1936], ["O", "4e", 0.332, 0.6741, 0.4531], ["O", "4e", 0.3519, 0.2099, 0.6415]], "relaxed_in": "r²SCAN", "starting_structure": "a calculated one from the Materials Cloud three-dimensional crystals database, as copied in the data set Massive Atomic Diversity"}, "ground_state": {"method": "r²SCAN", "program": "dft", "energy_above_hull_meV_per_atom": 0, "band_gap_eV": 4.75, "magnetic_order": "none"}, "notes_on_the_results": {"notes": ["On 18 k-points, with the screening and the empty bands cut off at 100 eV, G₀W₀'s gap is an unconverged 6.99 eV. Extrapolating the mesh, from 8 and 18 points, changes that by +0.02 eV. Extrapolating the basis, by runs with harder PAW files and cutoffs of up to 260 eV on a coarser mesh, and by a remainder that is fitted to higher cutoffs in small cells, changes it by +0.33 eV. An edge lies between the mesh's points, where the correction is interpolated. The numerical error is about ±0.08 eV, mostly from the basis.", "Spin–orbit coupling changes r²SCAN's gap by under 0.02 eV."]}, "run_times": {"this_property": ["G₀W₀@r²SCAN quasiparticle energies with their ground state, 4 runs (24 atoms): from 14 s (2 k-points, 732 bands, 100 eV screening cutoff) to 44 s (2 k-points, 1,462 bands, 165 eV screening cutoff) on 4 vCPUs (AMD EPYC), summing to 1.9 min.", "G₀W₀@r²SCAN quasiparticle energies with their ground state, 2 runs (24 atoms): 15 s (18 k-points, 732 bands, 100 eV screening cutoff) and 29 s (2 k-points, 2,813 bands, 260 eV screening cutoff) on 16 vCPUs (AMD EPYC).", "r²SCAN single point with band energies, 2 runs (24 atoms, 36 k-points): 9 s (bands at 1 k-point) and 10 s (bands at 7 k-points) on 4 vCPUs (AMD EPYC).", "r²SCAN+SOC single point with band energies (24 atoms, 36 k-points, with a search for the band edges over many further k-points): 29 s on 16 vCPUs (AMD EPYC).", "Together these used 28 vCPU-minutes."]}}